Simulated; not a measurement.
{"formula": "Mn3Nb(PO4)4", "space_group": "P1", "property": "surface energy and band edges", "of": {"face": "(0 1 0)", "terminations": ["O, with O at 0.13 Å and Mn2P2O4 at 1.33 Å beneath it as cut", "O, with O at 0.13 Å and MnNbP2O4 at 1.29 Å beneath it as cut"]}, "method": {"name": "r²SCAN+U (U = 1.7 eV on Mn) on a slab", "program": "dft"}, "notes": ["The cut breaks 6.1 Mn–O (1.97 to 2.24 Å) and 2.0 Nb–O (2.02 Å) bonds per nm², for the two new faces together.", "The slab's two sides differ, so its energy and stress are their means, and any pair of numbers is in the order of the terminations.", "With a U, the d or f electrons at a face may have several states, and no other was sought.", "The slab is bare and stoichiometric. A learned potential (PET-OMat) chose its cut.", "The remaining notes are on the crystal's structure and ground state.", "In our tests on oxides, the gap in r²SCAN with a U missed measured ones by 0.5 eV on average, and was about as often too wide as too narrow.", "r²SCAN+U can choose the wrong magnetic order, or give one to a crystal that really has none."], "caution": "Some of these results are doubtful; see the notes after them.", "values": {"mean_surface_energy_J_per_m2": null, "ionisation_energy_eV": null, "electron_affinity_eV": null}, "structure": {"cell": {"a": 4.954, "b": 6.01, "c": 9.939, "alpha": 89.54, "beta": 88.68, "gamma": 89.56}, "sites": [["Mn", "1a", 0, 0, 0], ["Mn", "1a", 0.1394, 0.4854, 0.4407], ["Mn", "1a", 0.503, 0.4877, 0.947], ["Nb", "1a", 0.6326, 0.9805, 0.5071], ["P", "1a", 0.2264, 0.9862, 0.3189], ["P", "1a", 0.4768, 0.9753, 0.8244], ["P", "1a", 0.646, 0.4791, 0.6388], ["P", "1a", 0.9529, 0.4956, 0.1236], ["O", "1a", 0.2454, 0.9928, 0.1717], ["O", "1a", 0.2611, 0.4816, 0.0937], ["O", "1a", 0.3306, 0.176, 0.8851], ["O", "1a", 0.3362, 0.7682, 0.8848], ["O", "1a", 0.3493, 0.4816, 0.6138], ["O", "1a", 0.3779, 0.177, 0.3942], ["O", "1a", 0.3822, 0.79, 0.3907], ["O", "1a", 0.4153, 0.9756, 0.6646], ["O", "1a", 0.7264, 0.4797, 0.7839], ["O", "1a", 0.7779, 0.9769, 0.827], ["O", "1a", 0.7854, 0.2731, 0.5641], ["O", "1a", 0.7871, 0.6825, 0.5614], ["O", "1a", 0.8, 0.3051, 0.0514], ["O", "1a", 0.8178, 0.7048, 0.0668], ["O", "1a", 0.9228, 0.475, 0.2764], ["O", "1a", 0.9339, 0.9815, 0.3764]], "relaxed_in": "r²SCAN+U (U = 1.7 eV on Mn)", "starting_structure": "a calculated one from the Materials Project", "slab": {"atoms": 144, "thickness_A": 18.0, "surface_cell": {"a": 9.91, "b": 9.94, "gamma": 88.7}}}, "ground_state": {"method": "r²SCAN+U", "program": "dft", "energy_above_hull_meV_per_atom": 69, "magnetic_order": "antiferromagnetic"}, "notes_on_the_results": {"notes": ["As cut, the slab has an electric field inside, from a polar cut or from charge that passes between its sides, and it wasn't relaxed. Another termination of this face needn't have one. Such a field tilts a slab's levels, and makes its energy depend on its thickness. So its figures are unreliable, and none is given as a value.", "The remaining notes are on the crystal's structure and ground state.", "The crystal's relaxation began in space group Pm with 24 atoms in the primitive cell, and didn't keep that symmetry."], "on_the_method": {"known_error": "None applies, since it gives no value."}}, "run_times": {"this_property": ["The learned potential PET-OMat, first guess at the structure, which DFT may not use (48 atoms): 20 s on 4 vCPUs (AMD EPYC).", "The learned potential PET-OMat, screening and relaxations of candidate slabs, 10 runs: from 8 s (at most 96 atoms) to 11 min (at most 200 atoms, 7 faces) on 16 vCPUs, summing to 49 min.", "r²SCAN+U single point, 27 runs (spin-polarised): from 53 s (48 atoms, 72 k-points) to 46 min (240 atoms, 9 k-points, cell with vacuum) on 16 vCPUs, summing to 6.0 h.", "r²SCAN+U single point, 6 runs (spin-polarised, cell with vacuum): from 17 min (144 atoms, 30 k-points) to 75 min (240 atoms, 30 k-points) on 32 vCPUs (Intel Xeon), summing to 3.8 h.", "r²SCAN+U relaxation in a fixed cell, 7 runs (spin-polarised): from 6.6 min (48 atoms, 72 k-points, 8 steps) to 36 min (240 atoms, 4 k-points, cell with vacuum, 11 steps) on 16 vCPUs (Intel Xeon), summing to 2.1 h.", "r²SCAN+U single point with band energies, 4 runs (spin-polarised): from 36 s (48 atoms, 40 k-points, bands at 1 k-point) to 35 min (240 atoms, 9 k-points, bands at 14 k-points, cell with vacuum) on 16 vCPUs, summing to 68 min.", "HSE06 single point with band energies (48 atoms, 18 k-points, bands at 1 k-point, spin-polarised): 1.9 min on 32 vCPUs (Intel Xeon).", "HSE06 single point, 2 runs (spin-polarised, cell with vacuum): 2.7 h (96 atoms, 6 k-points) and 4.4 h (144 atoms, 4 k-points) on 32 vCPUs (Intel Xeon).", "Together these used 510 vCPU-hours.", "These runs were for 8 cuts of its faces together."]}}